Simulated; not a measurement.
{"title": "SiH₂Cl₂(g) → SiHCl₂* + H*, at the two atoms of one dimer (bare Si and bare Si) on otherwise Br-covered Si(001)-2×1", "sort": "dissociative adsorption", "process": "epitaxy on Si from the vapour, or its doping, pretreatment or contamination", "equation": "SiH₂Cl₂(g) → SiHCl₂* + H*", "surface": "Br-covered Si(001)-2×1: rows of dimers, eight to a cell. Each dangling bond bears Br, except at the reacting site. The site is the two atoms of one dimer (Si and Si), which are bare. What it costs to uncover a site isn't counted. In the equation, * marks a group on the surface.", "molecules": ["dichlorosilane"], "series": [{"series": "dissociative adsorption, as the cover of the other sites changes (reaction: SiH₂Cl₂(g) → SiHCl₂* + H*; crystal: Si; face: (001)-2×1; at the two atoms of one dimer (bare Si and bare Si))", "what_changes": "the cover of the other sites", "here": "Br"}, {"series": "dissociative adsorption, as the reaction changes (crystal: Si; face: (001)-2×1; cover of the other sites: Br; at the two atoms of one dimer (bare Si and bare Si))", "what_changes": "the reaction", "here": "SiH₂Cl₂(g) → SiHCl₂* + H*"}], "method": {"slab": "The slab has 7 atomic layers, and was built at the bulk's r²SCAN+rVV10 lattice constants. Its lowest two layers are held, as is the underside's ending of H. The top's reconstruction and cover were chosen, and weren't tested against others. For this record DFT relaxed all but the 64 held atoms of the slab's 158 (Si₁₁₂H₃₂Br₁₄), in a periodic cell of 15.37 by 15.37 Å at 90° (2.36 nm²) that is 27.5 Å high.", "dft": "Plane-wave PAW DFT in our DFT code, with a cutoff of 510 eV (around which the plane waves fade out), the single k-point (0.25, 0.25), Gaussian smearing of 0.02 eV and a dipole correction. Each gas is one molecule in a box, at the same cutoff. Structures were converged on r²SCAN+rVV10's own forces, to 0.03 eV/Å unless a doubt says otherwise, by our optimiser, in which a learned potential only chooses the next point. Each energy is then a single point with a search for lower electronic states, magnetic ones included. The values in HSE06-D3(BJ), rev-vdW-DF2 and RPBE are such single points on r²SCAN+rVV10's structures, and not those methods' own minima or saddles. RPBE has no dispersion term, so can put a state that dispersion binds, as it does a large adsorbed molecule, far too high.", "search": "Paths were searched with the potential PET-MAD (PET-MAD-S 1.6, learned from r²SCAN without spin), with D3(BJ) added. From 2 choices of reacting atoms it relaxed 99 poses with the bonds half made, tried to climb from 7 of them to saddles, and drove the bonds from 26 other starts, and found 9 paths, repeats included. One of the lowest paths was then tried in DFT. Each saddle has a negative curvature in DFT, and was followed down on both sides. A lower path, or another reaction altogether, may exist. Any barrier between the gas and the path's start wasn't searched for in DFT.", "clusters": "A value “on a cluster” is the slab's in HSE06-D3(BJ), plus the named method's less HSE06-D3(BJ)'s on H14Cl2Si10, which is cut from each structure around the reacting atoms, with H on its 12 cut bonds. A gas is its own cluster. Those runs are our DFT code's, all-electron and scalar-relativistic, with the functionals in x2c-TZVPPall with added diffuse functions, and with no counterpoise correction. CCSD(T) is on restricted Hartree–Fock orbitals, with a frozen core and frozen natural orbitals, in x2c-TZVPPall, and MP2 adds the step to x2c-QZVPPall with diffuse functions, without extrapolating. Whatever the cluster leaves out, such as most of a molecule's binding by dispersion, stays the hybrid's. As a test of the cut, the change from r²SCAN+rVV10 to HSE06-D3(BJ) in the barrier differs by 0.01 eV between cluster and slab, or 4% of that value.", "zero_point_terms": "They are harmonic, from the vibrations of 11 atoms at and around the reacting bonds, with all the others held. Each is for r²SCAN+rVV10's own states, and needn't suit a method whose value is between others.", "warnings": "The optimiser's points go through the program's interface for dynamics, which can warn of a trajectory's energy whenever the search jumps to an unrelated structure. A real change of electronic state at a given structure shows against its single point, and is then listed as a doubt."}, "known_errors": ["This sort of step missed our check against measurements. Against 3 measured activation energies of hydrides' and HCl's sticking on Si(001) and Ge(001), with zero-point terms added and the lowest of our mechanisms for each, r²SCAN+rVV10 was off by 0.33 eV on average (98% of their mean size), and too low in each. On the same structures the error was 0.26 eV (77%) in HSE06-D3(BJ), 0.21 eV (62%) in rev-vdW-DF2, 0.19 eV (57%) in RPBE. An apparent activation energy of sticking is only a rough measure of the saddle's energy from the gas.", "In 94 random steps of this kind, a second search with two to four times the tries found a path more than 0.1 eV lower, or one with no barrier, in 6, where barriers averaged 1.0 eV. Six slower ones hadn't ended, and neither search can find a mechanism that wasn't among its routes.", "On our structures, mostly of non-metals, VASP's single points repeated 133 of r²SCAN+rVV10's barriers to 0.008 eV on average (1% of their mean size), and 159 reaction energies to 0.012 eV (1%). A finer k-mesh moved such values by under 0.01 eV on average (under 1%), and by 0.17 eV at most.", "Energies are electronic ones, extrapolated to no smearing, with no zero-point, thermal or entropy terms and no spin–orbit coupling. They hold for this slab and coverage, and the slab's size wasn't varied for this case."], "reacting_bonds": {"site_and_mechanism": "SiHCl₂ goes to a surface Si atom and H to the other", "bonds_to_form": ["Si159–Si12", "H162–Si11"], "bonds_to_break": ["Si159–H162"]}, "outcome": "One saddle was found on the path.", "values": [{"quantity": "barrier", "definition": "The energy of the saddle less that of the adsorbed complex. The path itself starts 0.18 eV above the latter, and no barrier between those two was calculated.", "eV": {"r²SCAN+rVV10": 0.38, "CCSD(T) on a cluster": 0.54, "HSE06-D3(BJ)": 0.41, "rev-vdW-DF2": 0.45, "RPBE": 0.49, "ωB97M-V on a cluster": 0.59}, "agreement": "The slab's 3 methods with dispersion span 0.07 eV, or 18% of r²SCAN+rVV10's value.", "zero_point_term_to_add_eV": {"r²SCAN+rVV10": -0.03}}, {"quantity": "saddle's energy from the gas", "definition": "The energy of the saddle less that of the reactants apart. It's negative where the saddle lies below the gas's level.", "eV": {"r²SCAN+rVV10": -0.28, "CCSD(T) on a cluster": -0.16, "HSE06-D3(BJ)": -0.45, "rev-vdW-DF2": -0.19, "RPBE": 0.66, "ωB97M-V on a cluster": -0.24}, "agreement": "The slab's 3 methods with dispersion agree on the sign, and span 0.26 eV, or 93% of r²SCAN+rVV10's value. RPBE, without dispersion, has the opposite sign to r²SCAN+rVV10.", "zero_point_term_to_add_eV": {"r²SCAN+rVV10": -0.01}}, {"quantity": "reverse barrier", "definition": "The energy of the saddle less that of the path's end.", "eV": {"r²SCAN+rVV10": 1.95, "CCSD(T) on a cluster": 2.09, "HSE06-D3(BJ)": 1.93, "rev-vdW-DF2": 1.8, "RPBE": 1.74, "ωB97M-V on a cluster": 2.05}, "agreement": "The slab's 3 methods with dispersion span 0.15 eV, or 8% of r²SCAN+rVV10's value.", "zero_point_term_to_add_eV": {"r²SCAN+rVV10": -0.04}}, {"quantity": "largest rise", "definition": "Each method's own largest rise from one state to a later one, between the reactants and the products, among the states that it calculated. In r²SCAN+rVV10 it's from the adsorbed complex to the saddle.", "eV": {"r²SCAN+rVV10": 0.38, "CCSD(T) on a cluster": 0.54, "HSE06-D3(BJ)": 0.41, "rev-vdW-DF2": 0.45, "RPBE": 0.66, "ωB97M-V on a cluster": 0.59}, "agreement": "The slab's 3 methods with dispersion span 0.07 eV, or 18% of r²SCAN+rVV10's value.", "zero_point_term_to_add_eV": {"r²SCAN+rVV10": -0.03}}, {"quantity": "adsorption energy", "definition": "The energy of the adsorbed complex less that of the reactants apart. It's negative where the gas binds, before it reacts. Only places near the reacting sites were searched.", "eV": {"r²SCAN+rVV10": -0.65, "CCSD(T) on a cluster": -0.7, "HSE06-D3(BJ)": -0.86, "rev-vdW-DF2": -0.64, "RPBE": 0.17, "ωB97M-V on a cluster": -0.83}, "agreement": "The slab's 3 methods with dispersion agree on the sign, and span 0.22 eV, or 34% of r²SCAN+rVV10's value. RPBE, without dispersion, has the opposite sign to r²SCAN+rVV10.", "zero_point_term_to_add_eV": {"r²SCAN+rVV10": 0.02}}, {"quantity": "reaction energy", "definition": "The energy of the path's end less that of the reactants apart. It's negative where the step releases energy. The product is the minimum in which this path ends, and may not be the lowest.", "eV": {"r²SCAN+rVV10": -2.23, "CCSD(T) on a cluster": -2.25, "HSE06-D3(BJ)": -2.37, "rev-vdW-DF2": -1.99, "RPBE": -1.08, "ωB97M-V on a cluster": -2.29}, "agreement": "The slab's 3 methods with dispersion agree on the sign, and span 0.38 eV, or 17% of r²SCAN+rVV10's value. RPBE, without dispersion, has the same sign as r²SCAN+rVV10.", "zero_point_term_to_add_eV": {"r²SCAN+rVV10": 0.03}}], "rate_constants": {"about": "log₁₀ of rates in s⁻¹ over one saddle at one site, by harmonic transition-state theory. Each takes its method's energies, and r²SCAN+rVV10's quantum vibrations of the atoms that the zero-point terms cover, with those under 50 cm⁻¹ raised to that. The spread is that of the methods with dispersion. It isn't the whole error, since tunnelling, other paths, anharmonic motion and the other atoms' entropy are left out. None is given where a barrier is too low for the theory, or from a molecule that the method binds by under 3kT. They haven't been checked against measurements, and aren't rates of growth or etching.", "tables": [{"of": "From the gas over the saddle. It's for a free site and an ideal gas at 1 Torr, and holds while adsorbed molecules mostly desorb again. None is given where they would mostly fill the site.", "rates": [{"celsius": 400, "log10_per_second": {"r²SCAN+rVV10": 2.5, "CCSD(T) on a cluster": 1.7, "HSE06-D3(BJ)": 3.8, "rev-vdW-DF2": 1.9, "RPBE": -4.5, "ωB97M-V on a cluster": 2.3}, "spread_in_decades": 2.1}, {"celsius": 600, "log10_per_second": {"r²SCAN+rVV10": 2.2, "CCSD(T) on a cluster": 1.6, "HSE06-D3(BJ)": 3.2, "rev-vdW-DF2": 1.7, "RPBE": -3.2, "ωB97M-V on a cluster": 2.0}, "spread_in_decades": 1.6}, {"celsius": 800, "log10_per_second": {"r²SCAN+rVV10": 2.1, "CCSD(T) on a cluster": 1.5, "HSE06-D3(BJ)": 2.9, "rev-vdW-DF2": 1.7, "RPBE": -2.3, "ωB97M-V on a cluster": 1.9}, "spread_in_decades": 1.4}, {"celsius": 1000, "log10_per_second": {"r²SCAN+rVV10": 2.0, "CCSD(T) on a cluster": 1.5, "HSE06-D3(BJ)": 2.7, "rev-vdW-DF2": 1.7, "RPBE": -1.7, "ωB97M-V on a cluster": 1.9}, "spread_in_decades": 1.2}]}, {"of": "From the adsorbed complex over the saddle. The molecule can desorb instead, so this doesn't rank gases by how readily they react.", "rates": [{"celsius": 400, "log10_per_second": {"r²SCAN+rVV10": 9.6, "CCSD(T) on a cluster": 8.4, "HSE06-D3(BJ)": 9.4, "rev-vdW-DF2": 9.1, "RPBE": null, "ωB97M-V on a cluster": 8.0}, "spread_in_decades": 1.6}, {"celsius": 600, "log10_per_second": {"r²SCAN+rVV10": 10.2, "CCSD(T) on a cluster": 9.3, "HSE06-D3(BJ)": 10.0, "rev-vdW-DF2": 9.8, "RPBE": null, "ωB97M-V on a cluster": 9.0}, "spread_in_decades": 1.2}, {"celsius": 800, "log10_per_second": {"r²SCAN+rVV10": 10.6, "CCSD(T) on a cluster": 9.8, "HSE06-D3(BJ)": 10.4, "rev-vdW-DF2": 10.3, "RPBE": null, "ωB97M-V on a cluster": 9.6}, "spread_in_decades": 1.0}, {"celsius": 1000, "log10_per_second": {"r²SCAN+rVV10": 10.9, "CCSD(T) on a cluster": 10.2, "HSE06-D3(BJ)": 10.7, "rev-vdW-DF2": 10.6, "RPBE": null, "ωB97M-V on a cluster": 10.0}, "spread_in_decades": 0.9}]}, {"of": "Backwards from the path's end over the saddle.", "rates": [{"celsius": 400, "log10_per_second": {"r²SCAN+rVV10": -1.4, "CCSD(T) on a cluster": -2.5, "HSE06-D3(BJ)": -1.3, "rev-vdW-DF2": -0.3, "RPBE": 0.1, "ωB97M-V on a cluster": -2.2}, "spread_in_decades": 2.2}, {"celsius": 600, "log10_per_second": {"r²SCAN+rVV10": 1.9, "CCSD(T) on a cluster": 1.1, "HSE06-D3(BJ)": 2.0, "rev-vdW-DF2": 2.7, "RPBE": 3.1, "ωB97M-V on a cluster": 1.3}, "spread_in_decades": 1.6}, {"celsius": 800, "log10_per_second": {"r²SCAN+rVV10": 3.9, "CCSD(T) on a cluster": 3.3, "HSE06-D3(BJ)": 4.1, "rev-vdW-DF2": 4.7, "RPBE": 4.9, "ωB97M-V on a cluster": 3.5}, "spread_in_decades": 1.4}, {"celsius": 1000, "log10_per_second": {"r²SCAN+rVV10": 5.4, "CCSD(T) on a cluster": 4.8, "HSE06-D3(BJ)": 5.5, "rev-vdW-DF2": 6.0, "RPBE": 6.2, "ωB97M-V on a cluster": 5.0}, "spread_in_decades": 1.2}]}]}, "notes": ["HSE06-D3(BJ)'s values, and those on a cluster that build on them, are less sure, since the program warned of the surface before the step and the saddle (dispersion reference change)."], "states": {"about": "All of these are r²SCAN+rVV10's, unless a key names another method. An atom's number is its place in the cell, and a bonded neighbour is any atom within about 1.3 times the sum of the covalent radii, which at a saddle can be a mere contact. Energies count from the surface before the step, with any arriving gas far away. An imaginary wavenumber is from DFT's curvature along a direction that the optimiser's model gave, so its size is a lower limit. Stiff vibrations are the harmonic ones above 1300 cm⁻¹, of the atoms around the reacting bonds alone. Bader's charges are left out where their basins were doubtful, and on a slab with covalent bonds between like atoms, where their signs can mislead. Löwdin's are on another scale, and are too positive by the electrons that their orbitals miss, as their mean shows. A slab's gap and edges are those of the whole thin slab at its k-points, surface states and underside included, so they aren't the material's own. Those points omit Γ, so they can overstate even the slab's gap, and serve only to compare states. Where a molecule has no bound empty level, its LUMO is a state of its box. The dipole is the whole cell's, and is positive where its positive end is on top.", "in_order": [{"state": "the surface before the step", "is": "a minimum", "bonded_neighbours_Å": {"Si11": "Si12 2.30, Si27 2.38, Si23 2.38", "Si12": "Si11 2.30, Si28 2.33, Si24 2.33"}, "loewdin_charges_e": {"Si11": -0.08, "Si12": 0.25, "mean of all atoms": 0.04}, "gap_eV": {"r²SCAN+rVV10": 1.17, "HSE06-D3(BJ)": 1.57}, "band_edges_from_the_vacuum_eV": {"r²SCAN+rVV10": {"highest_filled": -5.88, "lowest_empty": -4.71}, "HSE06-D3(BJ)": {"highest_filled": -6.12, "lowest_empty": -4.55}}, "dipole_e_Å": -0.86}, {"state": "the arriving gas", "is": "a molecule of SiH₂Cl₂", "lengths_Å": {"Si159–H162": 1.47}, "stiff_vibrations_per_cm": [2268, 2280], "bonded_neighbours_Å": {"Si159": "H162 1.47, H163 1.47, Cl160 2.04, Cl161 2.04", "H162": "Si159 1.47"}, "loewdin_charges_e": {"Si159": 0.97, "H162": -0.08, "mean of all atoms": 0.07}, "homo_lumo_gap_eV": {"r²SCAN+rVV10": 7.38, "HSE06-D3(BJ)": 8.03}}, {"state": "the adsorbed complex", "is": "a minimum off the path, the lowest that was found with the gas whole, which may lie at another site", "energy_eV": -0.65, "lengths_Å": {"Si159–H162": 1.47, "Cl161–Si11": 2.39, "Si159–Si12": 3.47}, "stiff_vibrations_per_cm": [2287, 2329], "bonded_neighbours_Å": {"Si11": "Si23 2.35, Si27 2.35, Si12 2.38, Cl161 2.39", "Si12": "Si11 2.38, Si28 2.38, Si24 2.38", "Si159": "H163 1.47, H162 1.47, Cl160 2.03, Cl161 2.14", "Cl161": "Si159 2.14, Si11 2.39", "H162": "Si159 1.47"}, "loewdin_charges_e": {"Si11": 0.27, "Si12": -0.2, "Si159": 0.92, "Cl161": -0.06, "H162": -0.05, "mean of all atoms": 0.04}, "gap_eV": {"r²SCAN+rVV10": 1.51, "HSE06-D3(BJ)": 1.92}, "dipole_e_Å": -0.58, "other_bonds_since_the_reactants": "Si11–Cl161 formed"}, {"state": "the path's start", "is": "a minimum", "energy_eV": -0.48, "lengths_Å": {"Si159–Si12": 3.6, "H162–Si11": 1.88, "Si159–H162": 1.56}}, {"state": "the saddle", "is": "a saddle", "energy_eV": -0.28, "lengths_Å": {"Si159–Si12": 2.88, "H162–Si11": 1.62, "Si159–H162": 1.68}, "angles_deg": {"H162–Si159–Si12": 79, "Si159–H162–Si11": 116}, "imaginary_wavenumber_per_cm": 97, "stiff_vibrations_per_cm": [1633, 2289], "bonded_neighbours_Å": {"Si11": "H162 1.62, Si27 2.34, Si23 2.35, Si12 2.37, Si159 2.80", "Si12": "Si11 2.37, Si24 2.38, Si28 2.38, Si159 2.88", "Si159": "H163 1.47, H162 1.68, Cl160 2.02, Cl161 2.08, Si11 2.80, Si12 2.88", "H162": "Si11 1.62, Si159 1.68"}, "loewdin_charges_e": {"Si11": 0.24, "Si12": -0.17, "Si159": 0.93, "H162": -0.06, "mean of all atoms": 0.04}, "gap_eV": {"r²SCAN+rVV10": 1.56, "HSE06-D3(BJ)": 1.98}, "dipole_e_Å": -0.83}, {"state": "the path's end", "is": "a minimum", "energy_eV": -2.23, "lengths_Å": {"Si159–Si12": 2.36, "H162–Si11": 1.49, "Si159–H162": 3.19}, "stiff_vibrations_per_cm": [2192, 2245], "bonded_neighbours_Å": {"Si11": "H162 1.49, Si23 2.34, Si27 2.34, Si12 2.42", "Si12": "Si159 2.36, Si28 2.38, Si24 2.38, Si11 2.42", "Si159": "H163 1.48, Cl160 2.04, Cl161 2.05, Si12 2.36", "H162": "Si11 1.49"}, "loewdin_charges_e": {"Si11": 0.16, "Si12": -0.02, "Si159": 0.8, "H162": -0.02, "mean of all atoms": 0.04}, "gap_eV": {"r²SCAN+rVV10": 1.86, "HSE06-D3(BJ)": 2.32}, "dipole_e_Å": -0.91}]}, "structures": {"about": "Positions in Å of the reacting groups and the atoms that hold them, with the vacuum along +z. The slab is periodic in its plane, so two bonded atoms may be printed a cell apart. The minima and saddles are r²SCAN+rVV10's.", "the path's start": "Si11 8.73 7.69 14.74; Si12 11.04 7.68 15.28; Si23 7.80 5.76 13.77; Si24 11.42 5.85 13.80; Si27 7.80 9.62 13.77; Si28 11.42 9.52 13.80; Si159 8.56 7.31 17.86; Cl160 9.57 8.87 18.62; Cl161 6.94 6.91 19.00; H162 7.98 7.71 16.47; H163 9.43 6.15 17.66", "the saddle": "Si11 8.62 7.71 14.74; Si12 10.94 7.69 15.22; Si23 7.78 5.74 13.76; Si24 11.42 5.83 13.80; Si27 7.80 9.65 13.72; Si28 11.43 9.54 13.80; Si159 9.18 7.37 17.47; Cl160 10.29 8.70 18.52; Cl161 7.47 7.24 18.63; H162 8.09 7.82 16.27; H163 9.64 5.99 17.32", "the path's end": "Si11 8.33 7.68 14.96; Si12 10.75 7.68 15.09; Si23 7.78 5.76 13.73; Si24 11.41 5.79 13.81; Si27 7.78 9.61 13.75; Si28 11.42 9.59 13.83; Si159 10.71 7.36 17.43; Cl160 12.46 7.14 18.45; Cl161 9.65 8.86 18.34; H162 7.74 7.65 16.32; H163 9.91 6.14 17.60"}, "run_times": ["relaxations with the learned potential PET-MAD and D3(BJ) (158 atoms): 796 s on 8 vCPUs (AMD EPYC).", "search for the step's paths with the learned potential PET-MAD and D3(BJ) (163 atoms): 7,394 s on 16 vCPUs (AMD EPYC).", "r²SCAN+rVV10 relaxation in our DFT code, with the learned potential PET-MAD choosing the steps, 4 runs (158 to 163 atoms): 73 to 103 s each on 16 vCPUs (AMD EPYC).", "r²SCAN+rVV10 single point in our DFT code, with a search for lower electronic states, 7 runs (158 to 163 atoms): 115 to 256 s each on 16 vCPUs (AMD EPYC, Intel Xeon).", "r²SCAN+rVV10 relaxation of a molecule in our DFT code, with the learned potential PET-MAD choosing the steps (5 atoms): 17 s on 8 vCPUs (AMD EPYC).", "r²SCAN+rVV10 single point of a molecule in our DFT code, with a search for lower electronic states (5 atoms): 21 s on 8 vCPUs (AMD EPYC).", "r²SCAN+rVV10 search for saddles and their ends in our DFT code, with the learned potential PET-MAD choosing the steps (163 atoms): 878 s on 16 vCPUs (AMD EPYC).", "rev-vdW-DF2 single point of a molecule in our DFT code, with a search for lower electronic states (5 atoms): 11 s on 8 vCPUs (AMD EPYC).", "RPBE single point of a molecule in our DFT code, with a search for lower electronic states (5 atoms): 7 s on 8 vCPUs (AMD EPYC).", "HSE06-D3(BJ) single point of a molecule in our DFT code, with a search for lower electronic states (5 atoms): 16 s on 8 vCPUs (AMD EPYC).", "rev-vdW-DF2 single point in our DFT code, with a search for lower electronic states (158 atoms): 86 s on 16 vCPUs (AMD EPYC).", "RPBE single point in our DFT code, with a search for lower electronic states (158 atoms): 69 s on 16 vCPUs (AMD EPYC).", "HSE06-D3(BJ) single point in our DFT code, with a search for lower electronic states (158 atoms): 24 s on one H200.", "rev-vdW-DF2 single points on 3 structures in our DFT code, with a search for lower electronic states (163 atoms): 359 s on 16 vCPUs (AMD EPYC).", "RPBE single points on 3 structures in our DFT code, with a search for lower electronic states (163 atoms): 345 s on 16 vCPUs (AMD EPYC).", "HSE06-D3(BJ) single points on 3 structures in our DFT code, with a search for lower electronic states (163 atoms): 68 s on one H200.", "r²SCAN+rVV10 force constants by finite differences in our DFT code, 4 runs (158 to 163 atoms): 563 to 1,301 s each on 16 vCPUs (AMD EPYC).", "r²SCAN+rVV10 force constants by finite differences in our DFT code (5 atoms): 58 s on 8 vCPUs (AMD EPYC).", "single points of a molecule or a capped cluster in HSE06-D3(BJ), ωB97M-V, r²SCAN+rVV10, in a triple-zeta basis, in our DFT code, 5 runs (5 to 26 atoms): 3 to 123 s each on 8 vCPUs (AMD EPYC, Intel Xeon).", "CCSD(T) of a molecule or a capped cluster in a triple-zeta basis, with MP2 in a quadruple-zeta one, in our DFT code, 4 runs (21 to 26 atoms): 120 to 383 s each on 32 vCPUs (AMD EPYC, Intel Xeon).", "CCSD(T) of a molecule or a capped cluster in a triple-zeta basis, with MP2 in a quadruple-zeta one, in our DFT code (5 atoms): 5 s on 8 vCPUs (AMD EPYC)."]}